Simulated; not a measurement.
{"property": "binding of a point defect to a dislocation", "host": "GaN", "host_structure": "wurtzite", "dislocation": "threading screw (c-type) dislocation", "burgers_vector": "[0001], 5.18 Å long", "line": "[0001]", "form": "a bonding that the learned potential proposed", "defect": "As in place of N", "series": ["Substitutes for N, and its vacancy, at the threading screw (c-type) dislocation in GaN, by defect", "As in place of N at the dislocations of GaN, by dislocation"], "definition": "The defect's energy in the perfect crystal less that at its best place found at the core, each over the same cell without it, so that a positive value means attraction. The defect is defined by the atoms added and removed, and may take any shape. The main value has the Fermi level at the middle of each method's own gap, and on each side the charge that HSE06 makes stable there, among those found. The cores' own bands keep their filling.", "cell": "A periodic cell of 672 atoms, 10.4 Å long along the line, has two straight dislocations of opposite sign. Each lies 18 Å from the nearest other, and the cell was strained to cancel its mean stress, except along the line. One dislocation takes the defect.", "method": "Plane-wave PAW DFT in our DFT code, at 0 K, with no vibrations or spin–orbit coupling. Every run has a cutoff of 330 eV (the middle of its fade, and below the program's default for many elements) and Gaussian smearing of 0.01 eV. r²SCAN relaxed the structures, at its own lattice. The values in HSE06 and a dielectric-dependent r²SCAN hybrid (18.4% exact exchange, which is 1/ε∞ in r²SCAN) are single points on those. Each supercell's energy follows our DFT code's search for lower electronic states, magnetic ones included. The reference is a perfect supercell of 672 atoms with the same length along the line. Forces are under 0.02 eV/Å, at the k-point (¼, ¼, ¼). Charged cells have Kumagai and Oba's correction, with r²SCAN's static permittivity (a mean of 9.9), and the two cells are aligned by the potential at the atoms farthest from the cores. A charge counts only where our own test finds its carriers bound to the defect, and not spread through the cell or along a core. A carrier that only a hybrid's own relaxation would trap is missed.", "search": "At the core the learned potential PET-MAD made 62 relaxations, from unlike sites and from random leaps. At each charge of the main search another learned potential relaxed 42 starts. DFT relaxed 15 structures: the lowest of those and some sites picked for their strain or bonding, and at other charges its own lowest and some with a bond opened. The perfect crystal was searched likewise, with 5 in DFT.", "known_errors": "This kind of calculation missed its small check against measurements. In Si, r²SCAN binds neutral O 44% and neutral B 90% more strongly than measured, and neutral Au 53% more weakly, though measurements average over sites. A weaker check of sites, mostly against images of nitride alloys, passed with 9 of 10: in eight cases in GaN, AlN and diamond (four from one experiment) r²SCAN puts the solute on the observed side of the core, as its size alone would, and in GaN it picks the dislocation that gathers more Al, but not the one that gathers more Mg. Binding energies in other hosts, and the charge levels, are unchecked. In 15 repeats, a cell with 1.8 times the atoms changed r²SCAN's binding by 0.025 eV (3%) on average, and by up to 0.08 eV (20%) for a charged dopant in GaAs. In 5, a longer line changed it by 0.016 eV (1%) on average. In 29 random cases, two searches from different seeds, one twice as wide and neither with exchanges of atoms, gave main values within 0.05 eV in 25. For a vacancy and an interstitial in SiC they differed by 0.6 and 0.7 eV (19 and 66%). In 6 cases the energy at some charge differed by over 0.1 eV, so the other charges and the levels are less sure. On 67 bindings in 14 semiconductors, r²SCAN in VASP differed by 0.024 eV (2%) on average, and at most by 0.18 eV (43%), for Cu in InP. That leaves out five in which VASP ended in another spin state, and those in which it gave no value. In 58 tests of r²SCAN, PBEsol and RPBE on small cells, these settings gave forces within 0.5% of those at 600 eV with the default cores.", "charge": {"at_the_core": 2, "in_the_perfect_crystal": 0}, "binding_energy_eV": {"r²SCAN": 3.28, "HSE06": 3.5, "dielectric-dependent r²SCAN hybrid": 3.46}, "by_charge": {"+2": {"r²SCAN at the core": "1 N at 1.86 Å, 0.0 μB", "r²SCAN in the perfect crystal": "leaves holes in a band"}, "+1": {"r²SCAN at the core": "1 N at 1.85 Å, 1.0 μB", "r²SCAN in the perfect crystal": "4 Ga at 2.27–2.31 Å, 1.0 μB", "binding_eV": {"r²SCAN": 4.5, "HSE06": 4.73}}, "0": {"r²SCAN at the core": "1 N at 1.88 Å, 0.0 μB", "r²SCAN in the perfect crystal": "4 Ga at 2.26 Å, 0.0 μB", "binding_eV": {"r²SCAN": 3.15, "HSE06": 3.21}}, "−1": {"r²SCAN at the core": "4 Ga at 2.33–2.50 Å, 1.0 μB, but not stable while the clean core is neutral, so the core itself may hold these carriers", "r²SCAN in the perfect crystal": "not calculated"}, "−2": {"r²SCAN at the core": "5 Ga at 2.34–2.89 Å, 0.0 μB, but not stable while the clean core is neutral, so the core itself may hold these carriers", "r²SCAN in the perfect crystal": "leaves electrons in a band"}}, "charge_levels": {"about": "Transitions between the charges that count, in eV above the perfect crystal's valence edge, so with no shallow, hydrogen-like ones. HSE06 has only the charges that r²SCAN makes stable in or near its gap, at the core or in the crystal. The core's are given only within the window in which the clean core stays neutral, as judged by the clean array's bands and by opening a bond to trap two carriers, with like trials of one.", "r²SCAN": {"crystal's_gap": 2.37, "in_the_perfect_crystal": {"+1/0": 0.07}, "window": [1.02, 2.25], "at_the_core": {"+2/+1": 1.08, "+1/0": 1.42}, "binding_eV_with_the_Fermi_level_at_the_window's_ends": [3.61, 3.15]}, "HSE06": {"crystal's_gap": 3.21, "in_the_perfect_crystal": {"+1/0": 0.36}, "window": [1.36, 3.07], "at_the_core": {"+2/+1": 1.62, "+1/0": 1.89}, "binding_eV_with_the_Fermi_level_at_the_window's_ends": [3.99, 3.21]}}, "by_place": {"about": "r²SCAN's binding at each unlike place that it relaxed, with the charge 0 there and in the perfect crystal.", "columns": ["x from the core's middle (Å)", "y", "the clean site's volume (% over the crystal's)", "nearest atoms", "binding (eV)"], "rows": [[0.2, -0.2, -3.9, "1 N at 1.88 Å", 3.15], [-1.2, 0.0, -11.1, "1 N at 1.83 Å", 2.45], [0.7, 2.7, -1.3, "1 N + 2 Ga at 1.92–2.38 Å", 1.56], [1.6, 0.2, 7.3, "4 Ga at 2.26–2.47 Å", 1.51], [-0.2, 2.9, -1.3, "4 Ga at 2.34–2.51 Å", 0.76], [-9.3, 8.5, 0.0, "4 Ga at 2.26–2.27 Å", 0.02, "between the dislocations"]]}, "structures_in_r²SCAN": {"about": "Of the main states. Atoms are given in Å from the guest, with z along the line, and at the core y normal to {1-100}. The crystal's nearest neighbours are 1.95 Å apart. A Löwdin charge depends on its basis, and suits only a comparison of the two places.", "clean_core": {"period_ang": 5.18, "in_5.18_ang_of_line": {"rings_of_3_4_5_or_7_atoms": {"4": 2, "7": 12}, "atoms_without_their_four_usual_neighbours": {"Ga bonded to 1 Ga and 3 N": 2, "N bonded to 3 Ga and 1 N": 2}}, "shortest_and_longest_bonds_ang": {"Ga–N": [1.88, 2.18], "Ga–Ga": [2.25, 2.25], "N–N": [1.48, 1.48]}, "least_and_greatest_bond_angle_deg": [73, 135]}, "at_the_core": {"ang_from_the_core's_middle": 0.3, "clean_site's_Voronoi_volume_percent_over_the_crystal's": -3.9, "clean_site's_neighbours": {"Ga": 3, "N": 1}, "electron's_potential_energy_at_the_clean_site_over_the_far_atoms'_eV": -0.67, "ang_off_its_site": 0.69, "host_atoms_that_moved_over_0.3_bonds": 0, "Lowdin_charge_e": 0.48, "moment_added_to_the_cell_muB": 0.0, "charge_correction_eV": 0.21, "atoms": ["As 0.00 0.00 0.00", "N -1.71 0.66 0.31", "Ga 0.17 -2.38 0.12", "Ga 0.22 -0.53 -2.45", "Ga -1.71 0.85 -1.69", "Ga 2.06 0.76 1.48", "N 1.81 0.51 -1.93", "Ga -1.51 2.56 0.52", "Ga 0.32 -0.56 3.00", "N 0.38 -2.24 2.10", "Ga 1.74 2.49 -0.59", "N 0.03 3.36 -0.66", "Ga -3.12 -0.29 1.37", "N 1.76 2.60 1.37", "N 3.40 -0.24 0.53"]}, "in_the_perfect_crystal": {"nearest_atoms": "4 Ga at 2.26 Å", "ang_off_its_site": 0.03, "host_atoms_that_moved_over_0.3_bonds": 0, "Lowdin_charge_e": -0.21, "moment_added_to_the_cell_muB": 0.0, "relaxation_volume_from_the_cell's_pressure_ang3": 17.1, "atoms": ["As 0.00 0.00 0.00", "Ga -1.84 1.06 0.76", "Ga 0.00 -2.12 0.76", "Ga 1.84 1.06 0.76", "Ga 0.00 0.00 -2.26", "Ga 0.00 0.00 3.20", "N 1.64 0.95 -2.67", "N 0.00 -1.90 -2.67", "N -1.64 0.95 -2.67", "N -1.65 2.84 0.02", "N 3.29 0.01 0.02", "N -3.29 0.01 0.02", "N 1.64 -2.85 0.02", "N 1.65 2.84 0.02", "N -1.64 -2.85 0.02", "N 1.65 0.95 2.69", "N 0.00 -1.90 2.69", "N -1.65 0.95 2.69"]}}, "run_times": ["r²SCAN relaxation of the host alone in the dipole's cell, with a search for lower electronic states, in our DFT code (672 atoms): 733 s on 32 vCPUs (AMD EPYC).", "a search of a defect's sites and shapes, with the learned potential PET-MAD, 2 runs (672 atoms): 148 to 244 s each on 16 vCPUs (Intel Xeon).", "r²SCAN relaxation of the defect in the dipole's cell, with a search for lower electronic states, in our DFT code, 6 runs (672 atoms): 859 to 3,433 s each on 32 vCPUs (AMD EPYC, Intel Xeon).", "relaxations with a learned potential, and not DFT, 9 runs (672 atoms): 5 to 16 s each on one shared H100.", "r²SCAN relaxation of the defect in the dipole's cell, with a search for lower electronic states, in our DFT code, 9 runs (672 atoms): 43 to 203 s each on one H100.", "r²SCAN relaxation of the host after the guest has left, in the dipole's cell, with a search for lower electronic states, in our DFT code, 2 runs (672 atoms): 52 to 54 s each on one H100.", "HSE06 single point of the defect in the dipole's cell, with a search for lower electronic states, in our DFT code, 4 runs (672 atoms): 98 to 104 s each on one H100.", "HSE06 single point of the host alone in the dipole's cell, with a search for lower electronic states, in our DFT code (672 atoms): 83 s on one H200.", "r²SCAN relaxation of carriers that the clean core traps, in the dipole's cell, with a search for lower electronic states, in our DFT code, 8 runs (672 atoms): 875 to 9,835 s each on 32 vCPUs (AMD EPYC, AMD EPYC 9755, Intel Xeon).", "HSE06 single point of carriers that the clean core traps, in the dipole's cell, with a search for lower electronic states, in our DFT code (672 atoms): 83 s on one H200.", "HSE06 single point of carriers that the clean core traps, in the dipole's cell, with a search for lower electronic states, in our DFT code, which lacked memory, which ended unfinished, 2 runs: 1,740 to 2,451 s each on 60 vCPUs (AMD EPYC).", "HSE06 single point of carriers that the clean core traps, in the dipole's cell, with a search for lower electronic states, in our DFT code, 2 runs (672 atoms): 4,085 to 4,305 s each on 32 vCPUs (Intel Xeon).", "dielectric-dependent r²SCAN hybrid single point of the defect in the dipole's cell, with a search for lower electronic states, in our DFT code (672 atoms): 128 s on one H100.", "dielectric-dependent r²SCAN hybrid single point of the host alone in the dipole's cell, with a search for lower electronic states, in our DFT code (672 atoms): 111 s on one H100.", "r²SCAN relaxation of the host alone in the perfect supercell, with a search for lower electronic states, in our DFT code (672 atoms): 531 s on 32 vCPUs (AMD EPYC).", "r²SCAN relaxation of the defect in the perfect supercell, with a search for lower electronic states, in our DFT code, 2 runs (672 atoms): 1,444 to 1,723 s each on 32 vCPUs (AMD EPYC).", "r²SCAN relaxation of the defect in the perfect supercell, with a search for lower electronic states, in our DFT code, 3 runs (672 atoms): 45 to 237 s each on one H100.", "HSE06 single point of the defect in the perfect supercell, with a search for lower electronic states, in our DFT code, 2 runs (672 atoms): 100 to 112 s each on one H100.", "HSE06 single point of the host alone in the perfect supercell, with a search for lower electronic states, in our DFT code (672 atoms): 81 s on one H100.", "dielectric-dependent r²SCAN hybrid single point of the defect in the perfect supercell, with a search for lower electronic states, in our DFT code (672 atoms): 125 s on one H100.", "dielectric-dependent r²SCAN hybrid single point of the host alone in the perfect supercell, with a search for lower electronic states, in our DFT code (672 atoms): 99 s on one H200."]}